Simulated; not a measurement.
{"formula": "Fe6PdPt5", "space_group": "Immm", "property": "Bader charges", "method": {"name": "r²SCAN, with Bader's analysis of the density", "program": "our DFT code", "known_error": "In our tests on over 100 crystals, our DFT code's and VASP's mean charges of an element differed by 0.01 e in the median, and by about 0.3 e at most, in perchlorates, where our DFT code's match a calculation with all the electrons."}, "notes": ["Sites are numbered by element in the order of the structure's list, and are given only where an element's atoms differ by 0.05 e or more.", "A Bader charge is not an oxidation state: in a salt it's usually smaller, and in an alloy it also counts how the atoms share the space.", "Our own script averages the atoms' charges, and gives any maximum of the density on a bond between two like atoms of a non-metal or metalloid to those atoms.", "Electrons between the atoms, as in an electride, count as an atom's unless the density has a maximum there.", "The values leave out spin–orbit coupling.", "The remaining notes are on the crystal's structure and ground state.", "r²SCAN puts the magnetic metals Cr, Fe and Co too low in energy beside many of their compounds, so one that has been made can seem unstable, most of all where that element is among its competing phases.", "r²SCAN can give a metal moments that are too large, or that the real one lacks, and can choose the wrong order."], "structure": {"cell": {"a": 3.863, "b": 7.441, "c": 11.582}, "sites": [["Fe", "4g", 0, 0.2504, 0], ["Fe", "8l", 0, 0.2497, 0.333], ["Pd", "2b", 0, 0.5, 0.5], ["Pt", "2c", 0.5, 0.5, 0], ["Pt", "4i", 0, 0, 0.1651], ["Pt", "4j", 0.5, 0, 0.3327]], "relaxed_in": "r²SCAN", "starting_structure": "a calculated one from the Alexandria database"}, "values": {"mean_charges_e": {"Fe": 0.75, "Pd": -0.43, "Pt": -0.81}, "charges_of_unlike_sites_e": {"Pt1": -0.8, "Pt2": -0.85, "Pt3": -0.78}, "mean_basin_volumes_Å3": {"Fe": 10.2, "Pd": 15.5, "Pt": 17.9}}, "ground_state": {"method": "r²SCAN", "program": "our DFT code", "energy_above_hull_meV_per_atom": 1, "magnetic_order": "ferromagnetic"}, "run_times": {"this_property": ["Our DFT code, r²SCAN single point with Bader charges (12 atoms, 540 k-points, spin-polarised): 41 s on 16 vCPUs (AMD EPYC)."]}}